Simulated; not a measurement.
{"formula": "La2AuGa12", "space_group": "P4/nbm", "property": "Bader charges", "method": {"name": "r²SCAN, with Bader's analysis of the density", "program": "our DFT code", "known_error": "In our tests on over 100 crystals, our DFT code's and VASP's mean charges of an element differed by 0.01 e in the median, and by about 0.3 e at most, in perchlorates, where our DFT code's match a calculation with all the electrons."}, "notes": ["Sites are numbered by element in the order of the structure's list, and are given only where an element's atoms differ by 0.05 e or more.", "A Bader charge is not an oxidation state: in a salt it's usually smaller, and in an alloy it also counts how the atoms share the space.", "Our own script averages the atoms' charges, and gives any maximum of the density on a bond between two like atoms of a non-metal or metalloid to those atoms.", "Electrons between the atoms, as in an electride, count as an atom's unless the density has a maximum there.", "The values leave out spin–orbit coupling."], "caution": "The crystal's structure or ground state is in some doubt; see the notes after the results.", "values": {"mean_charges_e": {"La": 1.44, "Au": -1.17, "Ga": -0.14}, "charges_of_unlike_sites_e": {"Ga1": -0.48, "Ga2": -0.42, "Ga3": 0.14, "Ga4": -0.12}, "mean_basin_volumes_Å3": {"La": 23.3, "Au": 23.0, "Ga": 19.4}}, "structure": {"origin_choice": 2, "cell": {"a": 6.266, "c": 15.418}, "sites": [["La", "4h", 0.75, 0.25, 0.2489], ["Au", "2c", 0.75, 0.25, 0], ["Ga", "4g", 0.25, 0.25, 0.178], ["Ga", "4g", 0.25, 0.25, 0.3369], ["Ga", "8m", 0.0001, 0.9999, 0.0901], ["Ga", "8m", 0.0206, 0.9794, 0.5785]], "relaxed_in": "r²SCAN", "starting_structure": "a calculated one from the Alexandria database"}, "ground_state": {"method": "r²SCAN", "program": "our DFT code", "energy_above_hull_meV_per_atom": 17, "magnetic_order": "none"}, "notes_on_the_results": {"notes": ["The remaining notes are on the crystal's structure and ground state.", "The crystal's relaxation moved far from the starting structure."]}, "run_times": {"this_property": ["Our DFT code, r²SCAN single point with Bader charges (30 atoms, 144 k-points): 38 s on 16 vCPUs (Intel Xeon)."]}}